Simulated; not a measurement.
{"formula": "Ni3Pt", "space_group": "P6_3/mmc", "property": "band gap", "method": {"name": "HSE06, without phonons or spin–orbit coupling", "program": "dft", "known_error": "In our tests HSE06 closed several narrow gaps, of up to 0.3 eV, and an optical one of 0.75 eV. A zero can also be false where the real crystal has a lower symmetry."}, "notes": ["The remaining notes are on the crystal's structure and ground state.", "r²SCAN can give a metal moments that are too large, or that the real one lacks, and can choose the wrong order."], "structure": {"cell": {"a": 5.144, "c": 4.168}, "sites": [["Ni", "6h", 0.837, 0.674, 0.25], ["Pt", "2c", "1/3", "2/3", 0.25]], "relaxed_in": "r²SCAN", "starting_structure": "a calculated one from the Alexandria database"}, "values": {"band_gap_eV": 0.0}, "ground_state": {"method": "r²SCAN", "program": "dft", "energy_above_hull_meV_per_atom": 33, "band_gap_eV": 0.0, "band_gap_with_spin_orbit_eV": 0.0, "magnetic_order": "ferromagnetic"}, "notes_on_the_results": {"notes": ["Neither spin has a gap at the Fermi level in HSE06.", "The remaining notes are on the crystal's structure and ground state.", "The crystal lies 33 meV per atom above another structure of this formula, one from the Materials Project in space group Pm-3m."]}, "run_times": {"this_property": ["HSE06 single point with band energies (8 atoms, 189 k-points, bands at 9 k-points, spin-polarised): 4.8 min on 16 vCPUs (AMD EPYC).", "HSE06 single point (8 atoms, 189 k-points, spin-polarised): 1.8 min on 16 vCPUs (AMD EPYC).", "Together these used 1.7 vCPU-hours."]}}